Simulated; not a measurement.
{"material": "IrSi on InAlAs₂(001)", "family": "semiconductors under one contact", "design": {"semiconductor": "InAlAs2", "face": "(001)", "contact": "IrSi"}, "name": "IrSi on InAlAs₂(001)", "semiconductor": "InAlAs2", "semiconductor_face": "(001)", "contact": "IrSi", "contact_structure": "MnP type", "contact_space_group": "Pnma", "spin": "none, so any magnetic order is left out", "terminating_element": null, "segregated_element": null, "method": "Periodic cells of alternating semiconductor and contact, each with two interfaces and its own orientation of the contact, which takes the strain. The learned potential PET-MAD chose each cell's endings and arrangement. Our DFT code then relaxed all but the semiconductor's middle in r²SCAN (PAW, 480 eV). A barrier joins r²SCAN's Fermi level to the bulk's HSE06 band edges through the electrostatic potential in that middle, with spin–orbit coupling in the valence edge. It and the interface energy are means of the cell's two interfaces. The interface energy is against the bulk semiconductor and the strained contact, whose strain energy is the learned potential's, at the chemical potentials given, which are in the middle of any range that is left free, and against the pure element for any added atoms. That with no reservoir has each cell at the potentials that favour it least, of those that the two crystals allow with the difference between the two mixed elements held as given. A relaxation has settled once its forces are under 0.12 eV/Å and the next step promises under 0.03 eV, or once they are under 0.35 eV/Å and two steps have gained under 0.03 eV.", "check_against_measurements": {"summary": "The calculated electron barriers were compared with 84 published values, for cleanly laid metals and a few silicides on 16 semiconductors, and their difference between two semiconductors under one contact was 0.42 eV off (root mean square), or 0.38 eV without two partly finished cases. Diamond, SiC, GaN and ZnO were then set aside, as their barriers had been 0.6 to 1.2 eV off in separate checks of changing the contact, and on the other eleven it was 0.30 eV off, against 0.58 eV for predicting none, with barriers that were 0.16 eV too low on average, and nearly 0.4 eV on ZnS, ZnTe and CdTe. The difference between two contacts on one III–V crystal was worse than predicting none, and so was that between two nitrides or other such compounds on Si or Ge. On Ge, counting a later comparison, six of the seven contacts that were calculated under 0.35 eV measure 0.49 to 0.60. The ordered alloys, InAs, GaSb, AlSb, AlP, BP, BAs, BeTe, CdSe, the polar faces of CdS, compound contacts on any of these but Si and Ge, hole barriers, interface energies and the effect of changing the face are unchecked.", "properties": {"electron barrier": {"bar": "missed, with an error in a change of 0.42 eV, against a bar of 0.40 and 1.50 for predicting no change, once two partly finished cases are counted", "least_change_taken_as_resolved": "0.45 eV"}}, "failed": {"a barrier's change between two contacts on one III–V crystal": "an error in a change of 0.22 eV, against a bar of 0.40 and 0.17 for predicting no change", "a barrier's change between two nitrides or other such compounds on Si or Ge": "an error in a change of 0.36 eV, against a bar of 0.40 and 0.26 for predicting no change"}}, "notes": ["arsenic's chemical potential is against its layers as r²SCAN relaxed them, which lie much further apart than in grey arsenic", "every interface is clean and at 0 K; the search lets the outer 3 to 4 Å of each crystal mix, which for a reactive metal can take up most or all of the contact, as that may be only 11 Å thick", "the search is short and can miss the lowest arrangement, and the barriers have no image lowering or band bending", "the k-mesh is shifted to leave out the zone's centre, so states at a band's very edge aren't sampled; a negative barrier means that the Fermi level lies in the band, and its size is rough", "VASP supplied the band edges' small steps from the k-mesh to the true extrema, and the spin–orbit shift", "the two mixed elements' chemical potentials differ as the energies of formation of InAs and AlAs do, or as nearly as the contact allows", "InAlAs₂ is an ordered crystal, which stands for the alloy with equal parts"], "caution": "Some of these results are doubtful; see the notes after them.", "electron_barrier_eV": 0.52, "hole_barrier_eV": 0.84, "hse06_band_gap_eV": 1.36, "interface_energy_J_per_m2": 1.31, "interface_energy_with_no_reservoir_J_per_m2": 1.58, "values_are": "means over the cells", "cells_without_a_result": 0, "barrier_standard_error_eV": 0.09, "barrier_standard_error_is": "from the difference between a cell's two interfaces", "chemical_potentials_against_the_elements_eV": {"In": -0.37, "Al": -0.85, "As": -0.37, "Ir": -0.73, "Si": -0.73}, "cells": [{"contact_face": "(101)", "contact_strains_percent": [-0.7, -4.2], "area_angstrom2": 103.6, "formula": "Al27As48In25Ir48Si48", "electron_barrier_eV": 0.45, "hole_barrier_eV": 0.91, "interface_energy_J_per_m2": 1.14, "rough_electron_barriers_at_the_semiconductors_upper_and_lower_faces_from_the_field_in_its_middle_eV": [0.36, 0.54], "k_mesh": [4, 2, 1], "largest_force_eV_per_angstrom": 0.087, "relaxation_settled": true, "thickest_mixed_layer_angstrom": 0.0, "contact_atoms": 96, "contact_atoms_over_3.6_angstrom_from_the_semiconductors": 67, "structure_from_the_learned_potential": {"lattice_angstrom": [[8.311, 0.0, 0.0], [0.0, 12.467, 0.0], [3.707, -1.378, 37.681]], "species": ["Ir", "Ir", "Ir", "Ir", "Ir", "Ir", "Ir", "Ir", "Si", "Si", "Si", "Si", "Si", "Si", "Si", "Si", "Si", "Si", "Si", "Si", "Si", "Si", "Si", "Si", "Ir", "Ir", "Ir", "Ir", "Ir", "Ir", "Ir", "Ir", "Al", "In", "In", "In", "In", "In", "In", "In", "As", "As", "As", "As", "As", "As", "Al", "Al", "Al", "Al", "Al", "Al", "As", "As", "As", "As", "As", "As", "In", "In", "In", "In", "In", "In", "As", "As", "As", "As", "As", "As", "Al", "Al", "Al", "Al", "Al", "Al", "As", "As", "As", "As", "As", "As", "In", "In", "In", "In", "In", "In", "As", "As", "As", "As", "As", "As", "Al", "Al", "Al", "Al", "Al", "Al", "As", "As", "As", "As", "As", "As", "In", "In", "In", "In", "In", "In", "As", "As", "As", "As", "As", "As", "Al", "Al", "Al", "Al", "Al", "Al", "As", "As", "As", "As", "As", "As", "Al", "Al", "Ir", "Ir", "Ir", "Ir", "Ir", "Ir", "Ir", "Ir", "Si", "Si", "Si", "Si", "Si", "Si", "Si", "Si", "Si", "Si", "Si", "Si", "Si", "Si", "Si", "Si", "Ir", "Ir", "Ir", "Ir", "Ir", "Ir", "Ir", "Ir", "Ir", "Ir", "Ir", "Ir", "Ir", "Ir", "Ir", "Ir", "Si", "Si", "Si", "Si", "Si", "Si", "Si", "Si", "Si", "Si", "Si", "Si", "Si", "Si", "Si", "Si", "Ir", "Ir", "Ir", "Ir", "Ir", "Ir", "Ir", "Ir"], "cartesian_positions_angstrom": [[3.461, 6.079, -15.132], [7.598, 7.737, -15.123], [3.412, 9.222, -15.136], [7.627, 1.299, -15.116], [7.55, 4.439, -15.078], [7.638, 10.761, -15.102], [3.433, 2.892, -15.118], [3.402, 12.258, -15.134], [5.228, 1.305, -14.879], [5.215, 7.686, -14.865], [5.228, 10.747, -14.852], [5.196, 4.481, -14.785], [1.599, 4.477, -14.402], [1.622, 7.653, -14.362], [1.631, 1.346, -14.32], [1.626, 10.735, -14.304], [7.966, 6.122, -13.351], [7.995, 2.855, -13.263], [8.087, 9.218, -13.144], [8.093, 12.259, -13.129], [4.452, 2.811, -12.897], [4.46, 6.167, -12.893], [4.386, 9.232, -12.745], [4.388, 12.246, -12.709], [6.222, 10.744, -12.668], [6.212, 1.249, -12.67], [6.205, 7.763, -12.644], [2.042, 6.028, -12.662], [2.042, 2.979, -12.56], [2.088, 9.156, -12.546], [6.232, 4.475, -12.436], [2.095, 12.279, -12.509], [0.377, 4.608, -11.36], [3.683, 4.465, -10.812], [2.046, 7.4, -10.352], [1.997, 1.475, -10.294], [6.253, 6.626, -10.266], [2.043, 10.661, -10.281], [6.249, 1.969, -10.184], [6.26, 10.437, -10.112], [0.104, 6.195, -8.783], [4.088, 6.293, -8.706], [4.09, 2.094, -8.646], [0.028, 2.035, -8.583], [4.118, 10.447, -8.589], [0.042, 10.394, -8.538], [-0.019, -0.004, -7.186], [8.353, 4.156, -7.297], [8.324, 8.262, -7.285], [4.164, 0.038, -7.228], [4.143, 4.185, -7.282], [4.144, 8.375, -7.248], [6.219, 0.005, -5.873], [6.25, 4.17, -5.952], [6.24, 8.293, -5.931], [2.083, 0.006, -5.89], [2.087, 4.167, -5.909], [2.072, 8.296, -5.909], [6.233, 10.389, -4.298], [6.233, 2.078, -4.298], [6.233, 6.233, -4.298], [2.078, 10.389, -4.298], [2.078, 2.078, -4.298], [2.078, 6.233, -4.298], [0.0, 10.389, -2.695], [0.0, 2.078, -2.695], [0.0, 6.233, -2.695], [4.156, 10.389, -2.695], [4.156, 2.078, -2.695], [4.156, 6.233, -2.695], [0.0, 0.0, -1.348], [8.311, 4.156, -1.348], [8.311, 8.311, -1.348], [4.156, 0.0, -1.348], [4.156, 4.156, -1.348], [4.156, 8.311, -1.348], [6.233, 0.0, 0.0], [6.233, 4.156, 0.0], [6.233, 8.311, 0.0], [2.078, 0.0, 0.0], [2.078, 4.156, 0.0], [2.078, 8.311, 0.0], [6.233, 10.389, 1.603], [6.233, 2.078, 1.603], [6.233, 6.233, 1.603], [2.078, 10.389, 1.603], [2.078, 2.078, 1.603], [2.078, 6.233, 1.603], [0.0, 10.389, 3.206], [0.0, 2.078, 3.206], [0.0, 6.233, 3.206], [4.156, 10.389, 3.206], [4.156, 2.078, 3.206], [4.156, 6.233, 3.206], [0.0, 0.0, 4.554], [8.311, 4.156, 4.554], [8.311, 8.311, 4.554], [4.156, 0.0, 4.554], [4.156, 4.156, 4.554], [4.156, 8.311, 4.554], [6.237, -0.009, 5.954], [6.235, 4.155, 5.892], [6.235, 8.3, 5.895], [2.077, -0.007, 5.967], [2.074, 4.071, 5.878], [2.074, 8.384, 5.88], [2.036, 6.226, 7.302], [6.203, 6.225, 7.489], [6.257, 2.112, 7.517], [6.26, 10.341, 7.525], [2.081, 10.387, 7.599], [2.082, 2.067, 7.595], [4.025, 6.216, 8.955], [0.054, 6.219, 8.965], [4.21, 10.276, 9.192], [4.212, 2.16, 9.187], [8.294, 10.32, 9.239], [8.29, 2.131, 9.228], [4.35, 12.451, 10.374], [8.267, 12.463, 10.494], [0.019, 8.13, 10.503], [4.069, 8.111, 10.503], [4.073, 4.319, 10.501], [8.328, 4.308, 10.504], [2.204, 0.01, 11.611], [6.193, 7.482, 11.64], [6.193, 4.953, 11.643], [6.26, 12.465, 11.981], [2.024, 4.447, 11.992], [2.023, 7.982, 11.993], [3.419, 1.704, 12.974], [3.408, 10.786, 12.988], [1.84, 6.212, 13.911], [5.862, 1.6, 13.954], [5.87, 10.881, 13.954], [1.846, 9.214, 14.12], [1.843, 3.24, 14.139], [1.855, 12.488, 14.149], [6.025, 7.694, 14.081], [6.026, 4.746, 14.086], [7.778, 9.36, 14.208], [7.785, 3.096, 14.232], [7.875, 6.221, 14.259], [7.746, 12.477, 14.275], [4.147, 6.224, 14.572], [4.228, 9.197, 14.783], [4.22, 3.264, 14.805], [4.249, 12.477, 14.948], [2.323, 7.724, 15.856], [2.322, 4.732, 15.879], [2.293, 10.859, 15.839], [2.298, 1.61, 15.87], [7.03, 4.685, 16.32], [7.028, 7.774, 16.303], [6.996, 10.873, 16.259], [6.997, 1.592, 16.28], [0.446, 12.464, 16.558], [0.539, 6.231, 16.587], [0.466, 3.123, 16.611], [0.47, 9.338, 16.58], [4.651, 10.766, 16.571], [4.658, 1.7, 16.595], [4.643, 7.688, 16.59], [4.647, 4.771, 16.604], [2.429, 7.771, 18.33], [2.421, 10.894, 18.301], [2.422, 1.57, 18.32], [2.433, 4.698, 18.344], [6.623, 6.242, 18.326], [6.592, 9.338, 18.315], [6.567, -0.009, 18.294], [6.593, 3.134, 18.356], [4.232, 6.233, 18.603], [4.212, 9.323, 18.56], [4.199, 12.462, 18.543], [4.206, 3.141, 18.587], [0.612, 6.236, 19.077], [0.598, 9.347, 19.02], [0.601, 12.463, 19.012], [0.611, 3.122, 19.076], [7.03, 7.812, 20.106], [7.015, 10.908, 20.085], [7.019, 1.533, 20.091], [7.034, 4.678, 20.117], [3.424, 7.818, 20.606], [3.414, 10.901, 20.585], [3.411, 1.534, 20.611], [3.428, 4.685, 20.647], [1.04, 7.84, 20.831], [1.028, 10.903, 20.81], [1.03, 1.512, 20.828], [1.058, 4.68, 20.847], [5.221, 6.248, 20.838], [5.199, 9.363, 20.82], [5.206, 12.456, 20.822], [5.194, 3.098, 20.852]]}, "structure_relaxed_in_r2scan": {"lattice_angstrom": [[8.311, 0.0, 0.0], [0.0, 12.467, 0.0], [3.864, -1.262, 37.676]], "species": ["Ir", "Ir", "Ir", "Ir", "Ir", "Ir", "Ir", "Ir", "Si", "Si", "Si", "Si", "Si", "Si", "Si", "Si", "Si", "Si", "Si", "Si", "Si", "Si", "Si", "Si", "Ir", "Ir", "Ir", "Ir", "Ir", "Ir", "Ir", "Ir", "Al", "In", "In", "In", "In", "In", "In", "In", "As", "As", "As", "As", "As", "As", "Al", "Al", "Al", "Al", "Al", "Al", "As", "As", "As", "As", "As", "As", "In", "In", "In", "In", "In", "In", "As", "As", "As", "As", "As", "As", "Al", "Al", "Al", "Al", "Al", "Al", "As", "As", "As", "As", "As", "As", "In", "In", "In", "In", "In", "In", "As", "As", "As", "As", "As", "As", "Al", "Al", "Al", "Al", "Al", "Al", "As", "As", "As", "As", "As", "As", "In", "In", "In", "In", "In", "In", "As", "As", "As", "As", "As", "As", "Al", "Al", "Al", "Al", "Al", "Al", "As", "As", "As", "As", "As", "As", "Al", "Al", "Ir", "Ir", "Ir", "Ir", "Ir", "Ir", "Ir", "Ir", "Si", "Si", "Si", "Si", "Si", "Si", "Si", "Si", "Si", "Si", "Si", "Si", "Si", "Si", "Si", "Si", "Ir", "Ir", "Ir", "Ir", "Ir", "Ir", "Ir", "Ir", "Ir", "Ir", "Ir", "Ir", "Ir", "Ir", "Ir", "Ir", "Si", "Si", "Si", "Si", "Si", "Si", "Si", "Si", "Si", "Si", "Si", "Si", "Si", "Si", "Si", "Si", "Ir", "Ir", "Ir", "Ir", "Ir", "Ir", "Ir", "Ir"], "cartesian_positions_angstrom": [[3.364, 5.978, -15.201], [7.535, 7.761, -15.169], [3.356, 9.172, -15.114], [7.578, 1.14, -15.14], [7.494, 4.173, -15.117], [7.604, 10.705, -15.092], [3.364, 2.724, -15.155], [3.354, 12.148, -15.108], [5.182, 1.192, -14.87], [5.144, 7.585, -14.944], [5.192, 10.654, -14.803], [5.11, 4.354, -14.884], [1.543, 4.335, -14.468], [1.545, 7.569, -14.401], [1.554, 1.211, -14.363], [1.54, 10.643, -14.293], [7.908, 6.002, -13.552], [7.977, 2.674, -13.287], [8.015, 9.093, -13.076], [8.029, 12.151, -13.011], [4.378, 2.706, -12.934], [4.378, 6.056, -12.99], [4.364, 9.085, -12.758], [4.363, 12.152, -12.708], [6.19, 10.632, -12.641], [6.181, 1.239, -12.655], [6.159, 7.536, -12.7], [1.98, 5.897, -12.731], [1.997, 2.886, -12.602], [2.038, 9.013, -12.558], [6.172, 4.375, -12.501], [2.05, 12.206, -12.513], [0.29, 4.484, -11.528], [3.594, 4.434, -10.916], [1.854, 7.264, -10.432], [1.991, 1.434, -10.33], [6.25, 6.433, -10.29], [2.053, 10.561, -10.325], [6.26, 1.99, -10.167], [6.263, 10.408, -10.082], [0.052, 6.286, -8.668], [4.056, 6.195, -8.728], [4.081, 2.06, -8.637], [0.055, 2.06, -8.587], [4.093, 10.398, -8.586], [0.06, 10.408, -8.535], [-0.023, 0.01, -7.203], [8.379, 4.175, -7.292], [8.271, 8.319, -7.233], [4.16, -0.005, -7.233], [4.146, 4.148, -7.274], [4.1, 8.322, -7.275], [6.218, 0.002, -5.872], [6.263, 4.162, -5.948], [6.182, 8.301, -5.912], [2.077, 0.007, -5.887], [2.098, 4.162, -5.89], [2.048, 8.296, -5.896], [6.233, 10.389, -4.298], [6.233, 2.078, -4.298], [6.233, 6.233, -4.298], [2.078, 10.389, -4.298], [2.078, 2.078, -4.298], [2.078, 6.233, -4.298], [0.0, 10.389, -2.695], [0.0, 2.078, -2.695], [0.0, 6.233, -2.695], [4.156, 10.389, -2.695], [4.156, 2.078, -2.695], [4.156, 6.233, -2.695], [0.0, 0.0, -1.348], [8.311, 4.156, -1.348], [8.311, 8.311, -1.348], [4.156, 0.0, -1.348], [4.156, 4.156, -1.348], [4.156, 8.311, -1.348], [6.233, 0.0, 0.0], [6.233, 4.156, 0.0], [6.233, 8.311, 0.0], [2.078, 0.0, 0.0], [2.078, 4.156, 0.0], [2.078, 8.311, 0.0], [6.233, 10.389, 1.603], [6.233, 2.078, 1.603], [6.233, 6.233, 1.603], [2.078, 10.389, 1.603], [2.078, 2.078, 1.603], [2.078, 6.233, 1.603], [0.0, 10.389, 3.206], [0.0, 2.078, 3.206], [0.0, 6.233, 3.206], [4.156, 10.389, 3.206], [4.156, 2.078, 3.206], [4.156, 6.233, 3.206], [0.0, 0.0, 4.554], [8.311, 4.156, 4.554], [8.311, 8.311, 4.554], [4.156, 0.0, 4.554], [4.156, 4.156, 4.554], [4.156, 8.311, 4.554], [6.24, -0.002, 5.949], [6.239, 4.156, 5.888], [6.239, 8.31, 5.896], [2.08, -0.001, 5.964], [2.076, 4.079, 5.871], [2.076, 8.387, 5.879], [2.041, 6.229, 7.308], [6.218, 6.229, 7.489], [6.278, 2.118, 7.525], [6.28, 10.352, 7.536], [2.089, 10.39, 7.602], [2.089, 2.081, 7.593], [4.039, 6.223, 8.933], [0.061, 6.223, 8.96], [4.221, 10.298, 9.181], [4.22, 2.174, 9.165], [8.313, 10.33, 9.246], [8.312, 2.145, 9.231], [4.378, 12.476, 10.361], [8.328, 12.48, 10.511], [0.033, 8.136, 10.505], [4.088, 8.115, 10.486], [4.087, 4.338, 10.499], [8.346, 4.318, 10.52], [2.263, 0.049, 11.626], [6.202, 7.492, 11.621], [6.201, 4.956, 11.649], [6.277, 12.506, 11.949], [2.054, 4.461, 11.994], [2.053, 7.982, 11.962], [3.552, 1.704, 13.008], [3.535, 10.828, 12.986], [1.965, 6.223, 13.908], [5.993, 1.53, 14.015], [5.992, 10.995, 13.979], [1.958, 9.238, 14.062], [1.959, 3.242, 14.132], [1.991, 12.498, 14.152], [6.141, 7.733, 14.079], [6.148, 4.728, 14.115], [7.893, 9.369, 14.192], [7.904, 3.117, 14.289], [7.989, 6.231, 14.255], [7.907, 12.502, 14.314], [4.287, 6.229, 14.487], [4.336, 9.169, 14.702], [4.334, 3.32, 14.771], [4.337, 12.498, 15.027], [2.465, 7.741, 15.825], [2.441, 4.761, 15.887], [2.437, 10.837, 15.815], [2.424, 1.639, 15.875], [7.181, 4.725, 16.345], [7.148, 7.797, 16.267], [7.11, 10.877, 16.234], [7.138, 1.575, 16.343], [0.61, 12.421, 16.56], [0.662, 6.305, 16.578], [0.592, 3.124, 16.608], [0.601, 9.354, 16.532], [4.752, 10.698, 16.54], [4.782, 1.794, 16.601], [4.749, 7.678, 16.565], [4.769, 4.821, 16.613], [2.533, 7.771, 18.328], [2.524, 10.814, 18.272], [2.531, 1.654, 18.303], [2.541, 4.751, 18.358], [6.749, 6.37, 18.325], [6.719, 9.342, 18.279], [6.654, -0.147, 18.226], [6.713, 3.159, 18.353], [4.358, 6.256, 18.618], [4.335, 9.311, 18.541], [4.266, 12.459, 18.444], [4.318, 3.192, 18.597], [0.732, 6.263, 19.124], [0.7, 9.365, 18.975], [0.727, 12.448, 18.962], [0.705, 3.134, 19.071], [7.178, 7.871, 20.133], [7.153, 10.904, 20.098], [7.126, 1.487, 20.01], [7.12, 4.724, 20.077], [3.531, 7.892, 20.585], [3.502, 10.899, 20.541], [3.513, 1.481, 20.556], [3.618, 4.696, 20.728], [1.155, 7.97, 20.839], [1.129, 10.929, 20.797], [1.122, 1.459, 20.78], [1.212, 4.63, 20.864], [5.35, 6.396, 20.826], [5.337, 9.43, 20.795], [5.326, 12.392, 20.766], [5.316, 2.972, 20.816]]}}, {"contact_face": "(110)", "contact_strains_percent": [4.9, 2.2], "area_angstrom2": 86.3, "formula": "Al21As38In20Ir44Si40", "electron_barrier_eV": 0.46, "hole_barrier_eV": 0.9, "interface_energy_J_per_m2": 1.15, "rough_electron_barriers_at_the_semiconductors_upper_and_lower_faces_from_the_field_in_its_middle_eV": [0.14, 0.78], "depth_of_the_deepest_atom_whose_bonding_differs_from_the_bulks_angstrom": 4.2, "k_mesh": [4, 4, 1], "largest_force_eV_per_angstrom": 0.056, "relaxation_settled": true, "thickest_mixed_layer_angstrom": 0.0, "contact_atoms": 84, "contact_atoms_over_3.6_angstrom_from_the_semiconductors": 49, "structure_from_the_learned_potential": {"lattice_angstrom": [[4.156, 8.311, 0.0], [-8.311, 4.156, 0.0], [4.649, 2.127, 37.178]], "species": ["Si", "Si", "Ir", "Ir", "Ir", "Ir", "Si", "Si", "Si", "Si", "Ir", "Ir", "Ir", "Ir", "Si", "Si", "Si", "Si", "Ir", "Ir", "Ir", "Ir", "As", "As", "As", "In", "In", "In", "In", "In", "As", "As", "As", "As", "As", "Al", "Al", "Al", "Al", "Al", "As", "As", "As", "As", "As", "In", "In", "In", "In", "In", "As", "As", "As", "As", "As", "Al", "Al", "Al", "Al", "Al", "As", "As", "As", "As", "As", "In", "In", "In", "In", "In", "As", "As", "As", "As", "As", "Al", "Al", "Al", "Al", "Al", "As", "As", "As", "As", "As", "In", "In", "In", "In", "In", "As", "As", "As", "As", "As", "Al", "Al", "Al", "Al", "Al", "Al", "Ir", "Ir", "Ir", "Ir", "Si", "Si", "Si", "Si", "Ir", "Ir", "Ir", "Ir", "Si", "Si", "Si", "Si", "Ir", "Ir", "Ir", "Ir", "Si", "Si", "Si", "Si", "Ir", "Ir", "Ir", "Ir", "Si", "Si", "Si", "Si", "Ir", "Ir", "Ir", "Ir", "Si", "Si", "Si", "Si", "Ir", "Ir", "Ir", "Ir", "Si", "Si", "Si", "Si", "Ir", "Ir", "Ir", "Ir", "Si", "Si", "Si", "Si", "Ir", "Ir", "Ir", "Ir", "Si", "Si"], "cartesian_positions_angstrom": [[-3.546, 7.674, -15.548], [-1.454, 1.444, -15.535], [-3.897, 12.024, -15.114], [-5.957, 7.834, -15.095], [-1.8, 5.758, -14.991], [0.272, 9.888, -14.965], [-6.216, 5.291, -14.567], [0.121, 7.355, -14.335], [0.165, 4.625, -14.16], [-1.873, 10.833, -14.185], [-0.014, 2.146, -13.849], [-2.11, 8.358, -13.773], [-4.198, 4.207, -13.773], [2.075, 6.076, -13.61], [-2.411, 2.228, -13.158], [-4.477, 8.53, -13.097], [-3.068, 6.164, -12.853], [3.435, 8.355, -12.818], [-5.596, 6.498, -12.595], [-3.468, 10.677, -12.514], [-1.525, 4.266, -12.422], [1.097, 8.431, -12.32], [1.137, 4.283, -11.833], [-5.752, 3.995, -11.818], [-1.223, 8.233, -11.458], [1.925, 6.744, -10.418], [-2.22, 2.297, -10.428], [-1.92, 5.846, -10.214], [-6.099, 6.23, -10.006], [-2.174, 10.256, -10.051], [-0.073, 2.047, -8.731], [-4.353, 10.422, -8.664], [-4.136, 2.134, -8.572], [-3.982, 6.215, -8.53], [0.072, 6.21, -8.549], [-4.146, 4.159, -7.177], [-4.167, 8.342, -7.263], [-0.032, 0.021, -7.288], [0.036, 4.105, -7.286], [-0.003, 8.323, -7.261], [-6.267, 4.16, -5.911], [-6.226, 8.288, -5.907], [2.07, 8.316, -5.905], [-2.033, 4.147, -5.898], [-2.086, 8.338, -5.919], [-2.078, 10.389, -4.298], [-6.233, 6.233, -4.298], [2.078, 6.233, -4.298], [-2.078, 2.078, -4.298], [-2.078, 6.233, -4.298], [-4.156, 2.078, -2.695], [-4.156, 6.233, -2.695], [-4.156, 10.389, -2.695], [0.0, 2.078, -2.695], [0.0, 6.233, -2.695], [-4.156, 4.156, -1.348], [-4.156, 8.311, -1.348], [0.0, 0.0, -1.348], [0.0, 4.156, -1.348], [0.0, 8.311, -1.348], [-6.233, 4.156, 0.0], [-6.233, 8.311, 0.0], [2.078, 8.311, 0.0], [-2.078, 4.156, 0.0], [-2.078, 8.311, 0.0], [-2.078, 10.389, 1.603], [-6.233, 6.233, 1.603], [2.078, 6.233, 1.603], [-2.078, 2.078, 1.603], [-2.078, 6.233, 1.603], [-4.156, 2.078, 3.206], [-4.156, 6.233, 3.206], [-4.156, 10.389, 3.206], [0.0, 2.078, 3.206], [0.0, 6.233, 3.206], [-4.156, 4.156, 4.554], [-4.156, 8.311, 4.554], [0.0, 0.0, 4.554], [0.0, 4.156, 4.554], [0.0, 8.311, 4.554], [-6.248, 4.151, 5.98], [-6.197, 8.198, 5.889], [2.1, 8.381, 5.874], [-2.109, 4.035, 5.924], [-2.113, 8.342, 5.936], [2.051, 6.221, 7.276], [-2.037, 6.158, 7.382], [-2.213, 2.011, 7.66], [-2.34, 10.408, 7.618], [-6.218, 6.186, 7.663], [0.054, 6.356, 8.877], [0.048, 3.038, 9.032], [-3.879, 6.334, 9.259], [-0.313, 10.17, 9.32], [-4.598, 10.343, 9.392], [-1.214, 1.419, 10.357], [-3.408, 8.444, 10.446], [1.511, 5.291, 10.537], [0.574, 8.005, 10.59], [-5.575, 6.051, 11.128], [-3.61, 3.116, 11.178], [2.958, 7.57, 11.46], [0.707, 3.145, 11.553], [-1.328, 9.38, 11.596], [-3.255, 5.474, 11.668], [-1.453, 7.032, 12.023], [-7.703, 4.902, 12.09], [-1.276, 4.342, 12.209], [-3.343, 10.583, 12.27], [-5.621, 3.878, 12.798], [-1.624, 1.833, 12.81], [0.63, 5.919, 12.833], [-3.587, 8.055, 12.919], [-6.004, 8.189, 13.177], [0.164, 10.193, 13.367], [1.755, 7.966, 13.592], [-4.472, 5.932, 13.681], [-4.873, 10.264, 14.13], [-2.781, 4.028, 14.169], [-6.965, 6.069, 14.144], [-0.727, 8.112, 14.193], [-2.993, 11.829, 14.647], [-0.928, 5.581, 14.65], [-2.868, 9.098, 14.985], [-0.781, 2.847, 14.946], [-3.078, 6.525, 15.552], [3.162, 8.622, 15.495], [-0.994, 10.697, 15.509], [1.087, 4.458, 15.478], [0.729, 8.793, 15.998], [-5.539, 6.728, 16.007], [-4.009, 4.419, 16.32], [2.251, 6.49, 16.286], [-2.301, 2.521, 16.809], [-4.375, 8.737, 16.848], [-0.214, 6.7, 16.793], [-6.462, 4.614, 16.816], [-0.438, 4.122, 17.316], [-2.528, 10.365, 17.354], [-2.354, 7.616, 17.647], [-0.296, 1.382, 17.647], [-2.58, 5.043, 18.16], [-4.666, 11.293, 18.161], [-0.515, 9.238, 18.16], [-6.756, 7.159, 18.153], [1.203, 7.324, 18.65], [-5.056, 5.247, 18.684], [-3.522, 2.954, 18.99], [-5.612, 9.187, 18.97], [2.355, 9.344, 19.492], [-3.882, 7.271, 19.479], [0.263, 5.22, 19.444], [-5.97, 3.142, 19.502], [0.057, 2.656, 20.034], [-2.05, 8.912, 20.008], [-1.856, 6.139, 20.272], [-3.951, 12.402, 20.354], [-2.088, 3.586, 20.809], [-4.205, 9.864, 20.772], [-0.017, 7.763, 20.757], [-6.256, 5.685, 20.847], [1.666, 5.842, 21.343], [-4.588, 3.801, 21.405]]}, "structure_relaxed_in_r2scan": {"lattice_angstrom": [[4.156, 8.311, 0.0], [-8.311, 4.156, 0.0], [4.647, 1.987, 37.145]], "species": ["Si", "Si", "Ir", "Ir", "Ir", "Ir", "Si", "Si", "Si", "Si", "Ir", "Ir", "Ir", "Ir", "Si", "Si", "Si", "Si", "Ir", "Ir", "Ir", "Ir", "As", "As", "As", "In", "In", "In", "In", "In", "As", "As", "As", "As", "As", "Al", "Al", "Al", "Al", "Al", "As", "As", "As", "As", "As", "In", "In", "In", "In", "In", "As", "As", "As", "As", "As", "Al", "Al", "Al", "Al", "Al", "As", "As", "As", "As", "As", "In", "In", "In", "In", "In", "As", "As", "As", "As", "As", "Al", "Al", "Al", "Al", "Al", "As", "As", "As", "As", "As", "In", "In", "In", "In", "In", "As", "As", "As", "As", "As", "Al", "Al", "Al", "Al", "Al", "Al", "Ir", "Ir", "Ir", "Ir", "Si", "Si", "Si", "Si", "Ir", "Ir", "Ir", "Ir", "Si", "Si", "Si", "Si", "Ir", "Ir", "Ir", "Ir", "Si", "Si", "Si", "Si", "Ir", "Ir", "Ir", "Ir", "Si", "Si", "Si", "Si", "Ir", "Ir", "Ir", "Ir", "Si", "Si", "Si", "Si", "Ir", "Ir", "Ir", "Ir", "Si", "Si", "Si", "Si", "Ir", "Ir", "Ir", "Ir", "Si", "Si", "Si", "Si", "Ir", "Ir", "Ir", "Ir", "Si", "Si"], "cartesian_positions_angstrom": [[-3.501, 7.716, -15.523], [-1.408, 1.49, -15.504], [-3.885, 12.064, -15.108], [-5.893, 7.886, -15.07], [-1.797, 5.759, -14.967], [0.326, 9.932, -14.936], [-6.195, 5.295, -14.556], [0.159, 7.373, -14.295], [0.18, 4.659, -14.167], [-1.812, 10.875, -14.184], [0.042, 2.147, -13.77], [-2.046, 8.405, -13.785], [-4.172, 4.235, -13.783], [2.071, 6.045, -13.504], [-2.356, 2.242, -13.152], [-4.407, 8.572, -13.063], [-3.065, 6.229, -12.829], [3.445, 8.387, -12.747], [-5.517, 6.522, -12.614], [-3.436, 10.732, -12.542], [-1.548, 4.317, -12.438], [1.143, 8.48, -12.237], [1.072, 4.17, -11.834], [-5.696, 3.984, -11.794], [-1.178, 8.196, -11.465], [1.94, 6.659, -10.459], [-2.236, 2.281, -10.422], [-1.948, 5.822, -10.192], [-6.087, 6.167, -10.023], [-2.258, 10.198, -10.07], [-0.08, 2.043, -8.736], [-4.39, 10.4, -8.624], [-4.191, 2.13, -8.592], [-3.994, 6.214, -8.51], [0.073, 6.193, -8.555], [-4.17, 4.143, -7.179], [-4.18, 8.329, -7.237], [-0.048, 0.013, -7.285], [0.029, 4.097, -7.286], [-0.018, 8.32, -7.278], [-6.284, 4.16, -5.897], [-6.24, 8.286, -5.885], [2.052, 8.318, -5.898], [-2.048, 4.141, -5.894], [-2.089, 8.332, -5.904], [-2.078, 10.389, -4.298], [-6.233, 6.233, -4.298], [2.078, 6.233, -4.298], [-2.078, 2.078, -4.298], [-2.078, 6.233, -4.298], [-4.156, 2.078, -2.695], [-4.156, 6.233, -2.695], [-4.156, 10.389, -2.695], [0.0, 2.078, -2.695], [0.0, 6.233, -2.695], [-4.156, 4.156, -1.348], [-4.156, 8.311, -1.348], [0.0, 0.0, -1.348], [0.0, 4.156, -1.348], [0.0, 8.311, -1.348], [-6.233, 4.156, 0.0], [-6.233, 8.311, 0.0], [2.078, 8.311, 0.0], [-2.078, 4.156, 0.0], [-2.078, 8.311, 0.0], [-2.078, 10.389, 1.603], [-6.233, 6.233, 1.603], [2.078, 6.233, 1.603], [-2.078, 2.078, 1.603], [-2.078, 6.233, 1.603], [-4.156, 2.078, 3.206], [-4.156, 6.233, 3.206], [-4.156, 10.389, 3.206], [0.0, 2.078, 3.206], [0.0, 6.233, 3.206], [-4.156, 4.156, 4.554], [-4.156, 8.311, 4.554], [0.0, 0.0, 4.554], [0.0, 4.156, 4.554], [0.0, 8.311, 4.554], [-6.252, 4.186, 5.976], [-6.204, 8.215, 5.878], [2.094, 8.378, 5.866], [-2.11, 4.055, 5.913], [-2.111, 8.371, 5.951], [2.066, 6.227, 7.292], [-2.065, 6.177, 7.396], [-2.164, 2.014, 7.639], [-2.306, 10.461, 7.644], [-6.234, 6.23, 7.683], [0.047, 6.4, 8.86], [0.019, 3.145, 9.008], [-3.918, 6.347, 9.25], [-0.252, 10.243, 9.338], [-4.57, 10.379, 9.377], [-1.184, 1.452, 10.315], [-3.413, 8.454, 10.409], [1.536, 5.353, 10.532], [0.574, 8.023, 10.581], [-5.56, 6.148, 11.223], [-3.57, 3.172, 11.235], [2.976, 7.627, 11.411], [0.683, 3.19, 11.512], [-1.328, 9.397, 11.565], [-3.235, 5.526, 11.655], [-1.469, 7.068, 12.015], [-7.706, 4.939, 12.067], [-1.265, 4.408, 12.206], [-3.326, 10.628, 12.272], [-5.644, 3.926, 12.772], [-1.656, 1.887, 12.732], [0.604, 5.996, 12.79], [-3.626, 8.108, 12.851], [-6.026, 8.233, 13.179], [0.158, 10.204, 13.361], [1.771, 8.025, 13.58], [-4.477, 5.986, 13.682], [-4.868, 10.269, 14.128], [-2.781, 4.04, 14.14], [-6.971, 6.122, 14.103], [-0.728, 8.136, 14.193], [-2.98, 11.829, 14.646], [-0.916, 5.582, 14.637], [-2.871, 9.114, 14.974], [-0.785, 2.868, 14.925], [-3.053, 6.506, 15.533], [3.18, 8.613, 15.472], [-0.992, 10.71, 15.486], [1.082, 4.489, 15.44], [0.747, 8.766, 15.999], [-5.543, 6.694, 15.991], [-4.015, 4.422, 16.311], [2.272, 6.5, 16.289], [-2.296, 2.487, 16.77], [-4.365, 8.692, 16.82], [-0.207, 6.693, 16.775], [-6.465, 4.601, 16.808], [-0.407, 4.066, 17.29], [-2.482, 10.319, 17.35], [-2.343, 7.59, 17.637], [-0.299, 1.36, 17.645], [-2.553, 4.977, 18.141], [-4.619, 11.212, 18.178], [-0.48, 9.186, 18.181], [-6.745, 7.12, 18.141], [1.236, 7.249, 18.64], [-5.052, 5.154, 18.687], [-3.494, 2.908, 18.987], [-5.588, 9.125, 18.959], [2.388, 9.235, 19.506], [-3.877, 7.185, 19.448], [0.279, 5.169, 19.413], [-5.938, 3.051, 19.546], [0.124, 2.54, 20.025], [-2.02, 8.808, 20.002], [-1.846, 6.057, 20.254], [-3.924, 12.318, 20.367], [-2.023, 3.484, 20.794], [-4.153, 9.753, 20.77], [0.001, 7.666, 20.765], [-6.224, 5.563, 20.909], [1.696, 5.705, 21.308], [-4.535, 3.7, 21.414]]}}, {"contact_face": "(100)", "contact_strains_percent": [5.6, -3.8], "area_angstrom2": 103.6, "formula": "Al21As45In24Ir57Si53", "electron_barrier_eV": 0.62, "hole_barrier_eV": 0.74, "interface_energy_J_per_m2": 1.55, "depth_of_the_deepest_atom_whose_bonding_differs_from_the_bulks_angstrom": 4.0, "k_mesh": [4, 2, 1], "largest_force_eV_per_angstrom": 0.052, "relaxation_settled": true, "thickest_mixed_layer_angstrom": 0.2, "contact_atoms": 110, "contact_atoms_over_3.6_angstrom_from_the_semiconductors": 73, "structure_from_the_learned_potential": {"lattice_angstrom": [[4.156, 8.311, 0.0], [-8.311, 8.311, 0.0], [4.32, -0.207, 37.14]], "species": ["Si", "Si", "Si", "Si", "Si", "Si", "Si", "Si", "Si", "Si", "Ir", "Ir", "Ir", "Ir", "Ir", "Ir", "Ir", "Ir", "Ir", "Ir", "Si", "Si", "Si", "As", "In", "As", "As", "As", "In", "In", "In", "In", "As", "As", "As", "As", "As", "As", "In", "Al", "Al", "Al", "Al", "Al", "Al", "As", "As", "As", "As", "As", "As", "In", "In", "In", "In", "In", "In", "As", "As", "As", "As", "As", "As", "Al", "Al", "Al", "Al", "Al", "Al", "As", "As", "As", "As", "As", "As", "In", "In", "In", "In", "In", "In", "As", "As", "As", "As", "As", "As", "Al", "Al", "Al", "Al", "Al", "Al", "As", "As", "As", "As", "As", "As", "In", "In", "In", "In", "In", "In", "As", "As", "As", "As", "As", "Al", "Ir", "Ir", "Ir", "Ir", "Ir", "Ir", "Al", "Al", "Ir", "Si", "Si", "Si", "Si", "Si", "Si", "Si", "Si", "Si", "Si", "Ir", "Ir", "Ir", "Ir", "Ir", "Ir", "Ir", "Ir", "Ir", "Ir", "Si", "Si", "Si", "Si", "Si", "Si", "Si", "Si", "Si", "Si", "Ir", "Ir", "Ir", "Ir", "Ir", "Ir", "Ir", "Ir", "Ir", "Ir", "Si", "Si", "Si", "Si", "Si", "Si", "Si", "Si", "Si", "Si", "Ir", "Ir", "Ir", "Ir", "Ir", "Ir", "Ir", "Ir", "Ir", "Ir", "Si", "Si", "Si", "Si", "Si", "Si", "Si", "Si", "Si", "Si", "Ir", "Ir", "Ir", "Ir", "Ir", "Ir", "Ir", "Ir", "Ir", "Ir"], "cartesian_positions_angstrom": [[0.315, 1.647, -14.922], [-2.143, 11.619, -14.922], [-0.439, 5.008, -14.782], [-2.952, 14.902, -14.795], [-1.333, 8.28, -14.861], [1.234, 10.779, -14.159], [-4.623, 9.176, -14.193], [1.959, 7.522, -14.082], [-5.438, 12.332, -13.986], [-3.896, 5.718, -13.954], [-0.696, 3.186, -13.119], [-8.307, 8.171, -13.086], [-5.544, 7.278, -13.06], [0.264, 8.89, -13.129], [-2.506, 9.819, -13.236], [1.244, 5.498, -13.008], [-6.397, 10.283, -13.051], [-0.478, 11.911, -13.04], [-3.199, 12.906, -13.036], [-1.696, 6.212, -12.911], [-4.842, 14.386, -12.535], [-3.313, 7.779, -12.476], [-2.577, 4.2, -12.124], [2.41, 9.429, -12.035], [-4.253, 10.95, -11.484], [-0.987, 10.109, -11.434], [0.94, 3.528, -11.385], [-6.748, 8.577, -11.265], [-1.936, 13.944, -10.834], [1.869, 6.023, -10.27], [-2.028, 6.178, -10.222], [-1.976, 2.739, -9.865], [0.369, 10.388, -8.058], [-4.1, 14.496, -8.914], [-4.273, 6.116, -8.805], [-4.486, 10.436, -8.781], [-0.038, 6.225, -8.517], [0.278, 2.108, -8.669], [-1.956, 10.329, -8.982], [0.019, 12.603, -7.098], [-4.315, 8.229, -7.425], [-4.222, 12.553, -7.368], [-0.009, -0.037, -7.449], [0.054, 4.072, -7.228], [0.04, 8.199, -7.03], [-2.147, 12.484, -5.928], [-6.294, 8.29, -5.964], [-6.198, 12.48, -5.89], [2.185, 8.27, -5.875], [-2.017, 4.198, -5.859], [-2.195, 8.3, -5.967], [-2.078, 10.389, -4.298], [-6.233, 6.233, -4.298], [-6.233, 10.389, -4.298], [2.078, 6.233, -4.298], [2.078, 10.389, -4.298], [-2.078, 6.233, -4.298], [0.0, 10.389, -2.695], [-4.156, 6.233, -2.695], [-4.156, 10.389, -2.695], [-4.156, 14.545, -2.695], [0.0, 2.078, -2.695], [0.0, 6.233, -2.695], [0.0, 12.467, -1.348], [-4.156, 8.311, -1.348], [-4.156, 12.467, -1.348], [0.0, 0.0, -1.348], [0.0, 4.156, -1.348], [0.0, 8.311, -1.348], [-2.078, 12.467, 0.0], [-6.233, 8.311, 0.0], [-6.233, 12.467, 0.0], [2.078, 8.311, 0.0], [-2.078, 4.156, 0.0], [-2.078, 8.311, 0.0], [-2.078, 10.389, 1.603], [-6.233, 6.233, 1.603], [-6.233, 10.389, 1.603], [2.078, 6.233, 1.603], [2.078, 10.389, 1.603], [-2.078, 6.233, 1.603], [0.0, 10.389, 3.206], [-4.156, 6.233, 3.206], [-4.156, 10.389, 3.206], [-4.156, 14.545, 3.206], [0.0, 2.078, 3.206], [0.0, 6.233, 3.206], [0.0, 12.467, 4.554], [-4.156, 8.311, 4.554], [-4.156, 12.467, 4.554], [0.0, 0.0, 4.554], [0.0, 4.156, 4.554], [0.0, 8.311, 4.554], [-2.096, 12.349, 5.818], [-6.243, 8.392, 5.999], [-6.234, 12.395, 5.974], [2.064, 8.092, 5.884], [-2.025, 4.375, 5.913], [-2.09, 8.139, 5.916], [-1.834, 2.062, 7.006], [-2.436, 14.429, 7.298], [-2.081, 10.226, 7.41], [1.874, 6.1, 7.674], [-6.048, 10.412, 7.795], [-1.838, 6.299, 7.925], [0.23, 10.867, 8.618], [-4.423, 6.066, 8.855], [-4.124, 15.096, 9.324], [-3.243, 11.519, 9.414], [-0.629, 1.953, 9.321], [-0.427, 7.442, 10.224], [-2.333, 13.646, 10.227], [1.913, 6.084, 10.302], [-1.396, 10.122, 10.327], [-5.45, 10.861, 10.375], [-3.736, 4.251, 10.38], [1.317, 9.542, 10.391], [-7.117, 8.825, 10.372], [0.686, 3.852, 10.377], [-4.718, 7.817, 10.463], [-4.578, 13.008, 11.311], [-3.545, 9.638, 11.34], [-3.04, 6.348, 11.4], [-1.929, 3.153, 11.396], [2.799, 8.054, 11.469], [-1.16, 12.192, 12.059], [-6.12, 7.142, 12.185], [0.546, 5.698, 12.204], [-0.259, 9.069, 12.227], [-6.885, 10.573, 12.295], [-1.203, 7.009, 12.858], [-7.853, 8.542, 12.931], [-0.312, 3.651, 12.968], [-2.866, 13.474, 13.046], [2.718, 6.216, 13.074], [-2.049, 10.254, 13.107], [-4.77, 11.203, 13.113], [-3.125, 4.557, 13.114], [1.888, 9.655, 13.15], [-3.975, 7.862, 13.171], [0.099, 10.897, 14.139], [-4.876, 5.844, 14.093], [-5.686, 9.189, 14.092], [1.822, 4.22, 14.094], [0.994, 7.584, 14.061], [-2.367, 8.368, 14.883], [-3.198, 11.692, 14.892], [-4.022, 15.008, 14.843], [-0.679, 1.736, 14.895], [-1.548, 5.06, 14.848], [-1.504, 10.363, 15.851], [-2.336, 13.695, 15.823], [-7.307, 8.685, 15.776], [0.17, 3.756, 15.786], [-0.654, 7.044, 15.749], [1.301, 9.404, 15.844], [-3.699, 4.423, 15.859], [-4.515, 7.734, 15.873], [-5.352, 11.054, 15.847], [2.133, 6.086, 15.832], [-1.972, 3.104, 16.805], [-2.79, 6.424, 16.808], [-3.646, 9.731, 16.846], [-4.476, 13.069, 16.814], [3.022, 8.084, 16.805], [-0.306, 8.913, 17.594], [-1.159, 12.237, 17.609], [-6.112, 7.249, 17.606], [-6.968, 10.583, 17.588], [0.535, 5.601, 17.581], [-2.011, 10.232, 18.588], [-2.853, 13.578, 18.573], [-7.811, 8.578, 18.533], [-0.356, 3.613, 18.545], [-1.167, 6.91, 18.54], [1.848, 9.552, 18.54], [-3.169, 4.572, 18.584], [-3.964, 7.866, 18.598], [-4.818, 11.235, 18.569], [2.671, 6.22, 18.6], [0.126, 10.874, 19.543], [-4.874, 5.882, 19.57], [-5.663, 9.213, 19.543], [1.773, 4.234, 19.545], [0.968, 7.537, 19.548], [-2.34, 8.349, 20.358], [-3.218, 11.734, 20.32], [-4.04, 14.999, 20.36], [-0.695, 1.737, 20.302], [-1.576, 5.043, 20.325], [-1.518, 10.408, 21.315], [-2.318, 13.704, 21.35], [-7.306, 8.702, 21.255], [0.154, 3.764, 21.302], [-0.638, 6.988, 21.307], [1.28, 9.394, 21.21], [-3.717, 4.429, 21.341], [-4.51, 7.698, 21.32], [-5.376, 11.119, 21.279], [2.139, 6.051, 21.399]]}, "structure_relaxed_in_r2scan": {"lattice_angstrom": [[4.156, 8.311, 0.0], [-8.311, 8.311, 0.0], [4.327, -0.227, 37.175]], "species": ["Si", "Si", "Si", "Si", "Si", "Si", "Si", "Si", "Si", "Si", "Ir", "Ir", "Ir", "Ir", "Ir", "Ir", "Ir", "Ir", "Ir", "Ir", "Si", "Si", "Si", "As", "In", "As", "As", "As", "In", "In", "In", "In", "As", "As", "As", "As", "As", "As", "In", "Al", "Al", "Al", "Al", "Al", "Al", "As", "As", "As", "As", "As", "As", "In", "In", "In", "In", "In", "In", "As", "As", "As", "As", "As", "As", "Al", "Al", "Al", "Al", "Al", "Al", "As", "As", "As", "As", "As", "As", "In", "In", "In", "In", "In", "In", "As", "As", "As", "As", "As", "As", "Al", "Al", "Al", "Al", "Al", "Al", "As", "As", "As", "As", "As", "As", "In", "In", "In", "In", "In", "In", "As", "As", "As", "As", "As", "Al", "Ir", "Ir", "Ir", "Ir", "Ir", "Ir", "Al", "Al", "Ir", "Si", "Si", "Si", "Si", "Si", "Si", "Si", "Si", "Si", "Si", "Ir", "Ir", "Ir", "Ir", "Ir", "Ir", "Ir", "Ir", "Ir", "Ir", "Si", "Si", "Si", "Si", "Si", "Si", "Si", "Si", "Si", "Si", "Ir", "Ir", "Ir", "Ir", "Ir", "Ir", "Ir", "Ir", "Ir", "Ir", "Si", "Si", "Si", "Si", "Si", "Si", "Si", "Si", "Si", "Si", "Ir", "Ir", "Ir", "Ir", "Ir", "Ir", "Ir", "Ir", "Ir", "Ir", "Si", "Si", "Si", "Si", "Si", "Si", "Si", "Si", "Si", "Si", "Ir", "Ir", "Ir", "Ir", "Ir", "Ir", "Ir", "Ir", "Ir", "Ir"], "cartesian_positions_angstrom": [[0.338, 1.673, -14.919], [-2.099, 11.636, -14.939], [-0.435, 4.984, -14.805], [-2.976, 14.929, -14.833], [-1.33, 8.333, -14.929], [1.225, 10.809, -14.199], [-4.634, 9.188, -14.233], [1.933, 7.532, -14.075], [-5.436, 12.299, -14.023], [-3.9, 5.724, -13.983], [-0.726, 3.209, -13.114], [-8.324, 8.127, -13.074], [-5.539, 7.308, -13.077], [0.225, 8.952, -13.147], [-2.518, 9.819, -13.224], [1.253, 5.459, -13.034], [-6.415, 10.26, -13.039], [-0.492, 11.916, -13.053], [-3.25, 12.826, -13.045], [-1.742, 6.187, -12.902], [-4.855, 14.357, -12.542], [-3.316, 7.771, -12.483], [-2.605, 4.201, -12.104], [2.391, 9.406, -12.038], [-4.314, 10.924, -11.458], [-0.998, 10.152, -11.412], [0.944, 3.547, -11.373], [-6.735, 8.555, -11.251], [-1.947, 13.912, -10.889], [1.88, 6.047, -10.273], [-2.04, 6.092, -10.179], [-1.943, 2.747, -9.864], [0.374, 10.402, -8.048], [-4.09, 14.496, -8.904], [-4.302, 6.12, -8.788], [-4.466, 10.425, -8.742], [-0.024, 6.23, -8.506], [0.297, 2.089, -8.672], [-1.94, 10.414, -8.996], [0.027, 12.612, -7.086], [-4.309, 8.223, -7.408], [-4.217, 12.555, -7.355], [-0.014, -0.043, -7.431], [0.065, 4.069, -7.242], [0.027, 8.212, -7.029], [-2.144, 12.484, -5.912], [-6.295, 8.293, -5.946], [-6.2, 12.477, -5.88], [2.171, 8.272, -5.868], [-2.001, 4.193, -5.853], [-2.202, 8.298, -5.951], [-2.078, 10.389, -4.298], [-6.233, 6.233, -4.298], [-6.233, 10.389, -4.298], [2.078, 6.233, -4.298], [2.078, 10.389, -4.298], [-2.078, 6.233, -4.298], [0.0, 10.389, -2.695], [-4.156, 6.233, -2.695], [-4.156, 10.389, -2.695], [-4.156, 14.545, -2.695], [0.0, 2.078, -2.695], [0.0, 6.233, -2.695], [0.0, 12.467, -1.348], [-4.156, 8.311, -1.348], [-4.156, 12.467, -1.348], [0.0, 0.0, -1.348], [0.0, 4.156, -1.348], [0.0, 8.311, -1.348], [-2.078, 12.467, 0.0], [-6.233, 8.311, 0.0], [-6.233, 12.467, 0.0], [2.078, 8.311, 0.0], [-2.078, 4.156, 0.0], [-2.078, 8.311, 0.0], [-2.078, 10.389, 1.603], [-6.233, 6.233, 1.603], [-6.233, 10.389, 1.603], [2.078, 6.233, 1.603], [2.078, 10.389, 1.603], [-2.078, 6.233, 1.603], [0.0, 10.389, 3.206], [-4.156, 6.233, 3.206], [-4.156, 10.389, 3.206], [-4.156, 14.545, 3.206], [0.0, 2.078, 3.206], [0.0, 6.233, 3.206], [0.0, 12.467, 4.554], [-4.156, 8.311, 4.554], [-4.156, 12.467, 4.554], [0.0, 0.0, 4.554], [0.0, 4.156, 4.554], [0.0, 8.311, 4.554], [-2.097, 12.357, 5.812], [-6.239, 8.38, 5.988], [-6.228, 12.363, 5.963], [2.065, 8.1, 5.876], [-2.032, 4.394, 5.91], [-2.094, 8.111, 5.914], [-1.87, 2.073, 7.009], [-2.458, 14.43, 7.306], [-2.112, 10.22, 7.392], [1.938, 6.076, 7.658], [-6.073, 10.375, 7.817], [-1.777, 6.29, 7.988], [0.19, 10.872, 8.601], [-4.42, 6.131, 8.884], [-4.144, 15.11, 9.259], [-3.258, 11.571, 9.386], [-0.633, 1.949, 9.301], [-0.382, 7.396, 10.268], [-2.328, 13.704, 10.247], [1.942, 6.002, 10.312], [-1.425, 10.161, 10.349], [-5.465, 10.905, 10.378], [-3.702, 4.283, 10.359], [1.278, 9.544, 10.392], [-7.157, 8.819, 10.379], [0.623, 3.836, 10.398], [-4.723, 7.888, 10.481], [-4.527, 13.021, 11.335], [-3.555, 9.698, 11.348], [-3.019, 6.363, 11.402], [-1.922, 3.171, 11.374], [2.748, 8.035, 11.494], [-1.127, 12.204, 12.037], [-6.108, 7.136, 12.19], [0.572, 5.683, 12.226], [-0.255, 9.092, 12.23], [-6.881, 10.574, 12.297], [-1.171, 7.025, 12.827], [-7.84, 8.533, 12.895], [-0.299, 3.652, 12.954], [-2.837, 13.452, 13.056], [2.738, 6.206, 13.085], [-2.044, 10.281, 13.126], [-4.776, 11.222, 13.127], [-3.106, 4.545, 13.115], [1.891, 9.715, 13.138], [-3.959, 7.894, 13.16], [0.086, 10.917, 14.156], [-4.857, 5.859, 14.093], [-5.684, 9.191, 14.089], [1.81, 4.223, 14.111], [1.013, 7.614, 14.057], [-2.382, 8.392, 14.896], [-3.213, 11.693, 14.912], [-4.025, 14.998, 14.866], [-0.686, 1.752, 14.905], [-1.563, 5.068, 14.867], [-1.497, 10.384, 15.874], [-2.329, 13.695, 15.832], [-7.308, 8.683, 15.757], [0.168, 3.781, 15.792], [-0.657, 7.065, 15.729], [1.302, 9.384, 15.848], [-3.709, 4.422, 15.871], [-4.52, 7.725, 15.876], [-5.359, 11.015, 15.862], [2.125, 6.081, 15.837], [-1.969, 3.098, 16.799], [-2.776, 6.425, 16.803], [-3.636, 9.72, 16.865], [-4.473, 13.054, 16.811], [3.038, 8.072, 16.801], [-0.285, 8.898, 17.597], [-1.169, 12.223, 17.635], [-6.093, 7.226, 17.607], [-6.972, 10.559, 17.609], [0.541, 5.603, 17.588], [-2.016, 10.182, 18.608], [-2.872, 13.571, 18.596], [-7.815, 8.523, 18.536], [-0.373, 3.613, 18.55], [-1.174, 6.902, 18.55], [1.866, 9.566, 18.556], [-3.181, 4.599, 18.6], [-3.955, 7.854, 18.614], [-4.82, 11.252, 18.588], [2.669, 6.23, 18.612], [0.119, 10.884, 19.533], [-4.896, 5.89, 19.596], [-5.672, 9.212, 19.535], [1.758, 4.248, 19.543], [0.961, 7.549, 19.558], [-2.355, 8.355, 20.388], [-3.208, 11.747, 20.331], [-4.055, 15.007, 20.367], [-0.664, 1.767, 20.308], [-1.591, 5.067, 20.325], [-1.498, 10.424, 21.332], [-2.316, 13.737, 21.376], [-7.293, 8.695, 21.271], [0.17, 3.833, 21.318], [-0.623, 6.995, 21.329], [1.291, 9.441, 21.241], [-3.689, 4.387, 21.369], [-4.519, 7.73, 21.356], [-5.361, 11.107, 21.296], [2.171, 6.039, 21.445]]}}, {"contact_face": "(100)", "contact_strains_percent": [4.9, 1.0], "area_angstrom2": 86.3, "formula": "Al22As40In20Ir48Si44", "electron_barrier_eV": 0.56, "hole_barrier_eV": 0.8, "interface_energy_J_per_m2": 1.42, "rough_electron_barriers_at_the_semiconductors_upper_and_lower_faces_from_the_field_in_its_middle_eV": [0.43, 0.7], "k_mesh": [4, 4, 1], "largest_force_eV_per_angstrom": 0.064, "relaxation_settled": true, "thickest_mixed_layer_angstrom": 0.0, "contact_atoms": 92, "contact_atoms_over_3.6_angstrom_from_the_semiconductors": 64, "structure_from_the_learned_potential": {"lattice_angstrom": [[4.156, 8.311, 0.0], [-8.311, 4.156, 0.0], [0.423, 4.264, 39.544]], "species": ["Si", "Si", "Si", "Si", "Si", "Si", "Si", "Si", "Ir", "Ir", "Ir", "Ir", "Ir", "Ir", "Ir", "Ir", "Si", "Si", "Si", "Si", "As", "As", "As", "As", "As", "In", "In", "In", "In", "In", "As", "As", "As", "As", "As", "Al", "Al", "Al", "Al", "Al", "As", "As", "As", "As", "As", "In", "In", "In", "In", "In", "As", "As", "As", "As", "As", "Al", "Al", "Al", "Al", "Al", "As", "As", "As", "As", "As", "In", "In", "In", "In", "In", "As", "As", "As", "As", "As", "Al", "Al", "Al", "Al", "Al", "As", "As", "As", "As", "As", "In", "In", "In", "In", "In", "As", "As", "As", "As", "As", "Al", "Al", "Al", "Al", "Al", "Al", "Al", "Ir", "Ir", "Ir", "Ir", "Ir", "Ir", "Ir", "Ir", "Si", "Si", "Si", "Si", "Si", "Si", "Si", "Si", "Ir", "Ir", "Ir", "Ir", "Ir", "Ir", "Ir", "Ir", "Si", "Si", "Si", "Si", "Si", "Si", "Si", "Si", "Ir", "Ir", "Ir", "Ir", "Ir", "Ir", "Ir", "Ir", "Si", "Si", "Si", "Si", "Si", "Si", "Si", "Si", "Ir", "Ir", "Ir", "Ir", "Ir", "Ir", "Ir", "Ir", "Si", "Si", "Si", "Si", "Si", "Si", "Si", "Si", "Ir", "Ir", "Ir", "Ir", "Ir", "Ir", "Ir", "Ir"], "cartesian_positions_angstrom": [[-4.887, 7.745, -15.809], [-2.76, 1.532, -15.82], [0.316, 2.524, -15.778], [-1.727, 8.809, -15.794], [0.918, 6.13, -15.153], [-5.393, 4.015, -15.126], [-2.298, 5.303, -15.115], [-4.4, 11.451, -14.975], [1.736, 8.088, -14.073], [-1.017, 7.134, -14.059], [-4.425, 5.976, -14.019], [-7.241, 5.009, -14.006], [1.571, 3.991, -13.993], [-1.494, 2.94, -13.982], [-0.405, 10.216, -14.03], [-3.782, 9.248, -13.903], [-0.433, 4.938, -13.228], [-3.591, 3.881, -13.231], [-2.454, 11.006, -13.041], [2.548, 5.944, -12.964], [-0.913, 0.968, -12.602], [-2.982, 7.393, -12.54], [-6.153, 6.447, -12.36], [0.066, 8.542, -12.302], [-1.942, 3.816, -11.528], [2.177, 6.681, -10.378], [-2.129, 11.082, -10.316], [-2.165, 6.312, -10.213], [-2.01, 1.454, -10.006], [-6.215, 5.598, -9.878], [0.042, 6.277, -8.758], [-0.08, 10.394, -8.689], [-4.13, 10.419, -8.658], [-4.119, 6.235, -8.481], [0.017, 2.069, -8.454], [-4.099, 4.097, -7.231], [-4.149, 8.379, -7.257], [-0.005, -0.041, -7.182], [0.013, 4.228, -7.287], [-0.056, 8.326, -7.318], [-6.203, 4.141, -5.891], [-6.231, 8.333, -5.92], [2.024, 8.307, -5.915], [-2.036, 4.156, -5.896], [-2.081, 8.312, -5.904], [-2.078, 10.389, -4.298], [-6.233, 6.233, -4.298], [2.078, 6.233, -4.298], [-2.078, 2.078, -4.298], [-2.078, 6.233, -4.298], [-4.156, 2.078, -2.695], [-4.156, 6.233, -2.695], [-4.156, 10.389, -2.695], [0.0, 2.078, -2.695], [0.0, 6.233, -2.695], [-4.156, 4.156, -1.348], [-4.156, 8.311, -1.348], [0.0, 0.0, -1.348], [0.0, 4.156, -1.348], [0.0, 8.311, -1.348], [-6.233, 4.156, 0.0], [-6.233, 8.311, 0.0], [2.078, 8.311, 0.0], [-2.078, 4.156, 0.0], [-2.078, 8.311, 0.0], [-2.078, 10.389, 1.603], [-6.233, 6.233, 1.603], [2.078, 6.233, 1.603], [-2.078, 2.078, 1.603], [-2.078, 6.233, 1.603], [-4.156, 2.078, 3.206], [-4.156, 6.233, 3.206], [-4.156, 10.389, 3.206], [0.0, 2.078, 3.206], [0.0, 6.233, 3.206], [-4.156, 4.156, 4.554], [-4.156, 8.311, 4.554], [0.0, 0.0, 4.554], [0.0, 4.156, 4.554], [0.0, 8.311, 4.554], [-6.275, 4.28, 5.937], [-6.211, 8.187, 5.909], [2.104, 8.363, 5.886], [-2.07, 4.024, 5.978], [-2.103, 8.294, 5.879], [2.238, 6.182, 7.316], [-2.02, 10.435, 7.37], [-2.152, 6.182, 7.45], [-1.799, 1.966, 7.712], [-6.422, 6.278, 7.751], [0.109, 6.636, 8.682], [-4.322, 2.492, 9.145], [-4.032, 10.362, 9.225], [-4.179, 6.122, 9.267], [0.779, 3.268, 10.134], [-3.087, 8.136, 10.185], [0.011, 8.604, 10.146], [-1.089, 1.446, 10.288], [-0.514, 5.704, 10.825], [-6.883, 3.533, 10.866], [-3.431, 4.227, 10.858], [2.327, 6.667, 10.9], [-4.902, 2.397, 11.748], [-1.21, 3.57, 11.762], [-3.912, 9.783, 11.856], [-7.355, 5.707, 11.885], [-4.283, 6.615, 11.886], [-1.453, 7.756, 11.967], [1.547, 4.597, 11.989], [1.651, 8.771, 11.986], [-5.39, 4.65, 12.77], [-2.31, 5.703, 12.865], [3.802, 7.979, 12.875], [0.666, 6.818, 13.005], [-2.908, 2.235, 13.562], [-4.939, 8.314, 13.58], [-1.942, 9.464, 13.595], [0.33, 3.175, 13.699], [-1.73, 4.055, 14.521], [-4.957, 3.012, 14.514], [-3.963, 10.317, 14.57], [1.373, 5.16, 14.675], [-7.268, 5.15, 14.633], [-4.218, 6.149, 14.631], [1.99, 8.279, 14.684], [-1.183, 7.183, 14.69], [-0.052, 9.131, 15.594], [-3.179, 8.112, 15.646], [-1.027, 1.844, 15.615], [-6.214, 7.067, 15.679], [2.567, 6.579, 16.344], [-0.516, 5.508, 16.337], [-6.795, 3.414, 16.293], [-3.646, 4.437, 16.276], [1.514, 4.616, 17.36], [-1.622, 3.59, 17.26], [-3.73, 9.824, 17.308], [-4.771, 2.547, 17.259], [1.84, 8.753, 17.383], [-1.279, 7.703, 17.393], [-7.5, 5.621, 17.382], [-4.386, 6.665, 17.368], [0.75, 6.832, 18.376], [-2.362, 5.771, 18.34], [3.864, 7.871, 18.371], [-5.473, 4.733, 18.336], [-4.961, 8.369, 19.045], [0.246, 3.179, 19.032], [-1.855, 9.427, 19.024], [-2.884, 2.152, 19.019], [1.317, 5.109, 20.056], [-1.778, 4.055, 19.993], [-3.878, 10.292, 20.037], [-4.906, 3.015, 20.001], [2.004, 8.254, 20.098], [-1.125, 7.221, 20.109], [-7.329, 5.139, 20.121], [-4.223, 6.168, 20.07], [-0.029, 9.144, 21.054], [-3.137, 8.113, 21.071], [-1.044, 1.859, 21.063], [-6.257, 7.055, 21.089], [2.551, 6.513, 21.744], [-0.538, 5.512, 21.726], [-6.76, 3.407, 21.77], [-3.628, 4.469, 21.72], [1.439, 4.585, 22.789], [-1.592, 3.58, 22.732], [-3.746, 9.816, 22.771], [-4.701, 2.565, 22.734], [1.812, 8.714, 22.794], [-1.272, 7.755, 22.837], [-7.505, 5.61, 22.876], [-4.372, 6.683, 22.769]]}, "structure_relaxed_in_r2scan": {"lattice_angstrom": [[4.156, 8.311, 0.0], [-8.311, 4.156, 0.0], [0.433, 4.238, 39.518]], "species": ["Si", "Si", "Si", "Si", "Si", "Si", "Si", "Si", "Ir", "Ir", "Ir", "Ir", "Ir", "Ir", "Ir", "Ir", "Si", "Si", "Si", "Si", "As", "As", "As", "As", "As", "In", "In", "In", "In", "In", "As", "As", "As", "As", "As", "Al", "Al", "Al", "Al", "Al", "As", "As", "As", "As", "As", "In", "In", "In", "In", "In", "As", "As", "As", "As", "As", "Al", "Al", "Al", "Al", "Al", "As", "As", "As", "As", "As", "In", "In", "In", "In", "In", "As", "As", "As", "As", "As", "Al", "Al", "Al", "Al", "Al", "As", "As", "As", "As", "As", "In", "In", "In", "In", "In", "As", "As", "As", "As", "As", "Al", "Al", "Al", "Al", "Al", "Al", "Al", "Ir", "Ir", "Ir", "Ir", "Ir", "Ir", "Ir", "Ir", "Si", "Si", "Si", "Si", "Si", "Si", "Si", "Si", "Ir", "Ir", "Ir", "Ir", "Ir", "Ir", "Ir", "Ir", "Si", "Si", "Si", "Si", "Si", "Si", "Si", "Si", "Ir", "Ir", "Ir", "Ir", "Ir", "Ir", "Ir", "Ir", "Si", "Si", "Si", "Si", "Si", "Si", "Si", "Si", "Ir", "Ir", "Ir", "Ir", "Ir", "Ir", "Ir", "Ir", "Si", "Si", "Si", "Si", "Si", "Si", "Si", "Si", "Ir", "Ir", "Ir", "Ir", "Ir", "Ir", "Ir", "Ir"], "cartesian_positions_angstrom": [[-4.91, 7.753, -15.808], [-2.744, 1.525, -15.79], [0.313, 2.514, -15.75], [-1.717, 8.835, -15.793], [0.9, 6.157, -15.16], [-5.376, 4.01, -15.091], [-2.314, 5.331, -15.123], [-4.388, 11.463, -14.98], [1.749, 8.079, -14.017], [-1.031, 7.179, -14.026], [-4.445, 5.999, -13.989], [-7.213, 4.981, -13.951], [1.511, 4.008, -13.969], [-1.472, 2.966, -13.932], [-0.356, 10.259, -13.971], [-3.813, 9.269, -13.91], [-0.444, 5.007, -13.23], [-3.593, 3.922, -13.19], [-2.447, 10.978, -13.042], [2.525, 5.948, -12.998], [-0.908, 0.964, -12.55], [-3.008, 7.436, -12.547], [-6.167, 6.494, -12.316], [0.114, 8.559, -12.258], [-1.913, 3.994, -11.525], [2.156, 6.186, -10.379], [-2.146, 11.035, -10.387], [-2.184, 6.432, -10.189], [-2.004, 1.752, -10.076], [-6.201, 5.487, -9.858], [0.03, 6.258, -8.74], [-0.088, 10.369, -8.713], [-4.134, 10.404, -8.658], [-4.127, 6.246, -8.473], [0.018, 2.056, -8.464], [-4.096, 4.092, -7.249], [-4.157, 8.373, -7.239], [-0.022, -0.047, -7.194], [-0.004, 4.204, -7.27], [-0.022, 8.326, -7.311], [-6.207, 4.138, -5.903], [-6.241, 8.328, -5.908], [2.031, 8.303, -5.897], [-2.047, 4.155, -5.886], [-2.071, 8.313, -5.907], [-2.078, 10.389, -4.298], [-6.233, 6.233, -4.298], [2.078, 6.233, -4.298], [-2.078, 2.078, -4.298], [-2.078, 6.233, -4.298], [-4.156, 2.078, -2.695], [-4.156, 6.233, -2.695], [-4.156, 10.389, -2.695], [0.0, 2.078, -2.695], [0.0, 6.233, -2.695], [-4.156, 4.156, -1.348], [-4.156, 8.311, -1.348], [0.0, 0.0, -1.348], [0.0, 4.156, -1.348], [0.0, 8.311, -1.348], [-6.233, 4.156, 0.0], [-6.233, 8.311, 0.0], [2.078, 8.311, 0.0], [-2.078, 4.156, 0.0], [-2.078, 8.311, 0.0], [-2.078, 10.389, 1.603], [-6.233, 6.233, 1.603], [2.078, 6.233, 1.603], [-2.078, 2.078, 1.603], [-2.078, 6.233, 1.603], [-4.156, 2.078, 3.206], [-4.156, 6.233, 3.206], [-4.156, 10.389, 3.206], [0.0, 2.078, 3.206], [0.0, 6.233, 3.206], [-4.156, 4.156, 4.554], [-4.156, 8.311, 4.554], [0.0, 0.0, 4.554], [0.0, 4.156, 4.554], [0.0, 8.311, 4.554], [-6.278, 4.289, 5.943], [-6.21, 8.222, 5.898], [2.105, 8.409, 5.88], [-2.073, 4.0, 5.968], [-2.105, 8.331, 5.88], [2.256, 6.229, 7.3], [-2.015, 10.465, 7.414], [-2.129, 6.179, 7.393], [-1.78, 1.976, 7.802], [-6.32, 6.319, 7.742], [0.104, 6.613, 8.65], [-4.262, 2.504, 9.132], [-4.044, 10.389, 9.21], [-4.107, 6.112, 9.243], [0.857, 3.238, 10.115], [-3.096, 8.171, 10.147], [-0.023, 8.587, 10.086], [-1.026, 1.377, 10.367], [-0.511, 5.702, 10.796], [-6.88, 3.457, 10.952], [-3.363, 4.256, 10.864], [2.305, 6.68, 10.888], [-4.797, 2.435, 11.719], [-1.14, 3.565, 11.737], [-3.992, 9.733, 11.838], [-7.291, 5.69, 11.875], [-4.216, 6.596, 11.857], [-1.462, 7.748, 11.921], [1.521, 4.632, 11.977], [1.574, 8.743, 11.96], [-5.332, 4.635, 12.741], [-2.281, 5.698, 12.899], [3.773, 8.015, 12.876], [0.655, 6.783, 13.007], [-2.901, 2.166, 13.615], [-4.937, 8.298, 13.567], [-1.935, 9.458, 13.566], [0.35, 3.15, 13.701], [-1.71, 4.013, 14.511], [-4.95, 3.001, 14.501], [-3.963, 10.313, 14.564], [1.404, 5.139, 14.679], [-7.218, 5.146, 14.612], [-4.199, 6.141, 14.6], [1.954, 8.252, 14.671], [-1.203, 7.144, 14.663], [-0.079, 9.121, 15.59], [-3.181, 8.124, 15.628], [-1.008, 1.805, 15.598], [-6.203, 7.069, 15.67], [2.57, 6.576, 16.357], [-0.517, 5.496, 16.343], [-6.789, 3.424, 16.291], [-3.647, 4.436, 16.286], [1.523, 4.608, 17.368], [-1.618, 3.561, 17.261], [-3.714, 9.824, 17.31], [-4.773, 2.529, 17.263], [1.838, 8.75, 17.366], [-1.297, 7.698, 17.37], [-7.484, 5.625, 17.364], [-4.381, 6.669, 17.345], [0.746, 6.821, 18.355], [-2.357, 5.746, 18.319], [3.871, 7.874, 18.357], [-5.464, 4.721, 18.324], [-4.956, 8.365, 19.048], [0.256, 3.168, 19.034], [-1.853, 9.418, 19.027], [-2.878, 2.143, 19.023], [1.317, 5.121, 20.07], [-1.77, 4.064, 20.006], [-3.878, 10.306, 20.044], [-4.907, 3.021, 20.01], [2.0, 8.247, 20.082], [-1.129, 7.215, 20.1], [-7.312, 5.131, 20.112], [-4.212, 6.166, 20.058], [-0.033, 9.145, 21.025], [-3.139, 8.119, 21.042], [-1.042, 1.851, 21.034], [-6.248, 7.056, 21.065], [2.54, 6.521, 21.738], [-0.526, 5.503, 21.734], [-6.761, 3.392, 21.774], [-3.619, 4.476, 21.718], [1.474, 4.563, 22.799], [-1.584, 3.558, 22.74], [-3.779, 9.776, 22.774], [-4.672, 2.554, 22.737], [1.786, 8.682, 22.785], [-1.266, 7.731, 22.844], [-7.501, 5.597, 22.869], [-4.32, 6.674, 22.775]]}}], "notes_on_the_results": {"notes": ["the search could add or remove atoms at the chemical potentials given, as if from a reservoir, and the interface energy includes what that gained; had the two crystals been their only source, with pure elements left over or the alloy's proportions shifted, the same cells would give 1.58 J/m², or less if those elements reacted in turn", "the learned potential has this contact's own cell up to 5% from r²SCAN's, so its choice of cells, and the strain energy that the interface energy rests on, are less sure", "along (001) this ordered alloy is a stack of pure planes, and the search tried only three of each face's four endings, so which parent compound's layer meets the contact, and a surplus of up to a plane, may come from that limit or from only a slight preference"]}, "run_times": ["structure search with the learned potential PET-MAD, 6 runs (132 to 228 atoms): 376 to 1,003 s each on 16 vCPUs (AMD EPYC, Intel Xeon).", "r²SCAN relaxation in our DFT code, 4 runs (163 to 200 atoms): 427 to 1,656 s each on 16 vCPUs (Intel Xeon).", "r²SCAN single point in our DFT code (196 atoms): 591 s on 60 vCPUs (Intel Xeon).", "r²SCAN single point in our DFT code, 3 runs (163 to 200 atoms): 154 to 186 s each on 60 vCPUs (AMD EPYC)."]}